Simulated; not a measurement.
{"formula": "Mg2HgZnS4", "space_group": "I-42m", "property": "point defect", "of": {"defect": "F on S's site"}, "method": {"name": "r²SCAN supercell at one k-point, searched from several starting structures in PBEsol, corrected for its size, and set against HSE06's band edges", "program": "VASP 6.6.1, with our DFT code for the band edges and the permittivity, and pydefect 0.10.1 for the correction"}, "notes": ["Charges from +1 to −1 were calculated, in a supercell of 48 atoms whose images lie 10.6 Å apart. There, at one mean-value k-point, away from Γ, VASP relaxed twelve defect structures with PBEsol, and then, with r²SCAN, the best at each charge that the defect held. A relaxation stops, often at its first step in the second functional, once it is predicted to gain under 4 meV more in the first or 8 meV in the second, and that gain is counted. One that runs out of steps may have up to 50 meV left. The size correction (after Kumagai and Oba) uses a static permittivity of 9.2 to 9.3 by axis.", "The remaining notes are on the crystal's structure and ground state.", "The gap in r²SCAN is typically 20 to 30% too narrow, by our tests."], "caution": "Some of these results are doubtful; see the notes after them.", "structure": {"cell": {"a": 5.691, "c": 11.155}, "sites": [["Mg", "4d", 0, 0.5, 0.25], ["Hg", "2a", 0, 0, 0], ["Zn", "2b", 0, 0, 0.5], ["S", "8i", 0.2326, 0.2326, 0.374]], "relaxed_in": "r²SCAN", "starting_structure": "a calculated one from the Alexandria database"}, "values": {"host_band_gap_eV": 2.79, "stable_charges": null, "transition_levels": [{"charges": "+1/0", "above_valence_band_eV": null, "below_conduction_band_eV": null}, {"charges": "0/-1", "above_valence_band_eV": null, "below_conduction_band_eV": null}], "formation_energy_with_fermi_level_at_valence_band_top_eV": {"+1": -0.35, "0": null, "-1": 3.89}, "formation_energy_with_fermi_level_in_mid_gap_eV": null, "growth_for_these_energies": {"favours_the_defect": "most", "chemical_potentials_from_elements_at_0_K_eV": {"F": -4.32, "S": -0.48}, "in_equilibrium_with": ["the phases into which the crystal would decompose, in its place", "elemental Hg", "solid HgS from the Materials Project", "solid MgS from the Materials Project", "solid MgF₂ from the Materials Project"]}, "unpaired_electrons": {"+1": 0, "0": 1, "-1": 0}}, "ground_state": {"method": "r²SCAN", "program": "our DFT code", "energy_above_hull_meV_per_atom": 29, "magnetic_order": "none"}, "notes_on_the_results": {"notes": ["Aligned by the mean electrostatic potential, HSE06's valence-band top lies 0.43 eV below r²SCAN's, and its conduction-band bottom 0.18 eV above r²SCAN's, whose gap is 2.19 eV with the supercell's settings. These values leave out spin–orbit coupling, which hardly changes the ground state's gap. Unless it is said below, a deep level stays put while those edges move, so its depth changes by that edge's shift.", "At a charge of +1, it has 2 Mg at 1.92 Å, where S had 1 Zn at 2.34 Å, 2 Mg at 2.45 Å and 1 Hg at 2.57 Å (of which 1 Hg is now 3.73 Å away and 1 Zn is now 3.47 Å away), and lies 0.8 Å off the site. At a charge of −1, it has 2 Mg at 1.89 Å, where S had 1 Zn at 2.34 Å, 2 Mg at 2.45 Å and 1 Hg at 2.57 Å (of which 1 Hg is now 2.93 Å away and 1 Zn is now 3.49 Å away), and lies 1.4 Å off the site, and one Hg atom has moved 1.3 Å towards the defect's site. At a charge of 0 the defect has the localised electron. 44% of its orbital is on one Hg, with 40% in all on three S nearby. The Hg's 3 bonds to S, of 2.47 to 2.51 Å, lengthen by 0.23 Å. The Hg moves 0.88 Å relative to those neighbours.", "These energies put the crystal 29 meV per atom above its competing phases of other formulas, which is within the functional's error, so it is taken as level with them, which narrows the chemical potentials' range or fixes them.", "The following capture's numbers are only for information, and aren't settled, since the energy of one of its two charges isn't. At a charge of 0 the defect can capture a hole from the valence-band top, which frees 2.08 eV. The atoms then move, by 12.0 amu^½ Å in mass-weighted distance, and give 1.09 eV to phonons, so the emission peaks at 0.99 eV. Of that relaxation, 0.16 eV is the correction for the cell's size, mostly for the ions' polarisation beyond it. The motion and its forces are only those within the cell. By the forces that set off that motion, the phonons' mean energy is 21 meV, and so the Huang–Rhys factor is 51. That makes the band 0.36 eV wide at half its height in the cold, and 0.57 eV at 300 K. The two states' parabolas cross 0.22 eV up, which is the classical barrier to capture without light. Any error in HSE06's gap passes into these energies.", "At a charge of 0 the electron is loosely trapped. In our tests such ones came out up to 1.1 eV deeper than in HSE06, so that charge's energy and levels aren't settled. That charge may be the lowest in mid-gap, so the energy there isn't settled.", "These numbers aren't settled, and are only for information. The charges that came out stable are +1, 0 and −1. With the Fermi level at the valence-band top, the formation energy came out at 1.72 eV at a charge of 0. A localised carrier's energy is from an orbital of the distorted cell without it, and moves with its band edge from r²SCAN to HSE06. Counted from the valence-band top, the runs put the level (+1/0) at 2.08 eV and the level (0/−1) at 2.17 eV. In mid-gap the formation energy came out at 1.04 eV.", "F₂ is taken as no richer than at 1000 K and 1 bar, and all else is at 0 K. With the Fermi level less than 0.35 eV above the valence-band top its energy is below zero, so it would form until it had pushed the Fermi level back.", "Only the nearest neighbours are listed, so longer bonds may be left out. HSE06 often makes so wide a gap too narrow, by a few tenths of an eV or, in the widest, by over 2 eV, so levels may lie further from one edge or both than is given, and one just inside the true gap may be missed. The edges' error also passes into the formation energies of charged states, and of those with a shallow or localised carrier."], "on_the_method": {"known_error": "Twenty donors' levels were 0.15 eV from measured ones on average, but the seven deeper than 0.1 eV were 0.4 off and the worst 1.4; formation energies were 0.5 eV off for Schottky and Frenkel pairs, nearly all in halides, and a like calculation of neutral oxygen vacancies was 0.8 eV off."}}, "run_times": {"this_property": ["Our DFT code, r²SCAN single point (8 atoms, 75 k-points): 4 s on 4 vCPUs (AMD EPYC).", "Our DFT code, HSE06 single point (8 atoms, 75 k-points): 25 s on 16 vCPUs (AMD EPYC).", "Our DFT code, r²SCAN single point with band energies (8 atoms, 5×5×5 k-mesh, bands at 4 k-points): 6 s on 4 vCPUs (AMD EPYC).", "Our DFT code, r²SCAN DFPT Γ-point phonons, permittivity and Born charges with their ground state (8 atoms, 75 k-points, further k-points of its own for the field's response): 23 s on 16 vCPUs (AMD EPYC).", "pydefect, finite-size charge corrections, 14 runs: 2 to 4 s each on 4 vCPUs, summing to 36 s.", "Its runs, timed or not, include those on the perfect crystal, and any on an element, but not those behind its hull of competing phases."]}}